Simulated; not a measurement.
{"formula": "PuGa2", "space_group": "P6/mmm", "property": "relaxed structure and formation energy", "method": {"name": "r²SCAN", "program": "dft", "known_error": "On compounds of Pa to Cm in our tests, with or without rVV10, it missed over 50 measured formation enthalpies by 0.07 to 0.08 eV per atom and 147 volumes by 2.2% on average."}, "notes": ["A learned potential took the relaxation's first steps, and DFT finished it. No distortion of lower symmetry was looked for, except any that an order of spins or orbitals brings, so the crystal may be unstable against one.", "The hull is built from a list of measured and predicted phases of these elements, in the same method. Most of those were relaxed by a learned potential and then loosely by DFT, which in a few left the potential's cell as it was.", "In our tests the cohesive energies of Th to Cm missed by up to 1 eV per atom.", "The density takes Pu's mass number as 244.", "The states at the Fermi level are averaged over about 0.1 eV.", "A partly filled 5f shell has several states in r²SCAN, and a calculation can end in one that is up to 0.1 eV per atom above the lowest, with another gap and another ranking of the magnetic orders. In our tests, r²SCAN's volumes for metals with moments on plutonium ran from 6% too small to 10% too large.", "The moments on plutonium are the spins alone, without the orbital moment, which opposes the spin and is usually as large or larger. The real moments on plutonium, and their order, may be quite different, and in many such metals they vanish. With five 5f electrons plutonium's real moment is about 1 μB at most, and with six it is zero, so a larger spin here doesn't mean a larger real moment.", "Plutonium has no stable isotope, so this crystal is radioactive.", "DFT can miss strong correlation in the 5f bands of plutonium, so the real states at the Fermi level may be quite different.", "r²SCAN can give a metal moments that are too large, or that the real one lacks, and can choose the wrong order."], "caution": "Some of these results are doubtful; see the notes after them.", "structure": {"cell": {"a": 4.521, "c": 3.441}, "sites": [["Pu", "1a", 0, 0, 0], ["Ga", "2d", "1/3", "2/3", 0.5]], "relaxed_in": "r²SCAN", "before_relaxation": {"source": "a calculated one from the Materials Project", "space_group": "P6/mmm", "cell": {"a": 4.519, "c": 3.422}, "sites": [["Pu", "1a", 0, 0, 0], ["Ga", "2d", "1/3", "2/3", 0.5]]}}, "values": {"formation_energy_eV_per_atom": -0.542, "energy_above_hull_meV_per_atom": 0, "cohesive_energy_eV_per_atom": 3.51, "band_gap_eV": 0.0, "states_at_fermi_level_per_eV_per_atom": 0.75, "unenhanced_sommerfeld_coefficient_mJ_per_K2_per_mol_of_atoms": 1.77, "density_g_per_cm3": 10.46, "volume_Å3_per_atom": 20.3, "magnetic_order": "ferromagnetic", "kind_of_order_is_decided_in_this_method": false, "net_moment_μB_per_formula_unit": 5.78, "formation_energy_with_spin_orbit_eV_per_atom": -0.526, "band_gap_with_spin_orbit_eV": 0.0, "states_at_fermi_level_with_spin_orbit_per_eV_per_atom": null, "dimensions_of_bonding": 3, "is_polar": false, "nearest_neighbours_Å": {"Ga–Ga": 2.61, "Pu–Ga": 3.13}, "neighbours": {"Pu": "12 Ga at 3.13 Å and 2 Pu at 3.44 Å", "Ga": "3 Ga at 2.61 Å and 6 Pu at 3.13 Å"}, "lowest_mixture_of_other_formulas": [{"formula": "PuGa3", "space_group": "P6_3/mmc", "share_of_atoms": 0.667, "formation_energy_eV_per_atom": -0.475, "structure_is_from": "the Materials Project"}, {"formula": "PuGa", "space_group": "I4/mmm", "share_of_atoms": 0.333, "formation_energy_eV_per_atom": -0.497, "structure_is_from": "the Materials Project"}], "energy_above_that_mixture_meV_per_atom": -60}, "measured": ["Measured: density 9.77 g/cm³ (AlB2 type, X-ray).", "Measured: formation enthalpy -189.9 kJ/mol (solution calorimetry)."], "notes_on_the_results": {"notes": ["The values with spin–orbit coupling rest on a further run, with no atom moved and the spins started along c. All the others leave it out. With Pa to Cm we haven't tested the coupling's effect on the formation energy against measurement, and it can differ much between functionals and between programs. The states vary steeply with energy near the Fermi level, so their average can be far from the density at that level itself.", "The formation energy is relative to distorted δ-Pu (not its usual form, antiferromagnetic in r²SCAN, unlike the real metal) and α-Ga.", "Another structure of this formula, one from OQMD in space group Fd-3m, lies 12 meV per atom above the crystal.", "The relaxed crystal is itself among the listed phases, one from the Materials Project, and the Materials Project or the COD lists a sample in its space group.", "The magnetic order is undecided, since the lowest states are too close to rank with confidence."]}, "run_times": {"relaxation_and_ground_state": ["r²SCAN single point, 8 runs (spin-polarised): from 8 s (3 atoms, 175 k-points) to 36 s (6 atoms, 600 k-points, light settings) on 4 vCPUs (AMD EPYC), summing to 2.7 min.", "r²SCAN single point, 2 runs (spin-polarised): 27 s (6 atoms, 2,432 k-points) and 28 s (12 atoms, 432 k-points, light settings) on 16 vCPUs (AMD EPYC).", "r²SCAN relaxation (3 atoms, 704 k-points, spin-polarised, 5 steps): 42 s on 4 vCPUs (AMD EPYC).", "r²SCAN relaxation, 5 runs (spin-polarised): from 28 s (6 atoms, 288 k-points, 5 steps) to 80 s (6 atoms, 360 k-points, 8 steps) on 16 vCPUs (AMD EPYC), summing to 4.7 min.", "r²SCAN single point with band energies (3 atoms, 4,864 k-points, bands at 290 k-points, spin-polarised): 20 s on 16 vCPUs (AMD EPYC).", "r²SCAN single point with density of states (3 atoms, 2,873 k-points, spin-polarised): 53 s on 4 vCPUs (AMD EPYC).", "r²SCAN+SOC single point with density of states (3 atoms, 2,873 k-points): 52 s on 16 vCPUs (AMD EPYC).", "Together these used 2.1 vCPU-hours."]}}